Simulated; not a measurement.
{"what": "The least recoil energy that knocks WO off a surface, as in sputtering and in the ion step of plasma atomic layer etching", "surface": "bare W(110), then modified (added O: 24 in the cell, or 28.3 per nm²)", "kick": "It's given to the group WO, led by its W, along the outward normal. All its atoms get the same velocity, whereas a real collision usually hits one. Of a recoil of the W alone, only 92% would be the motion of the group as a whole, so its threshold could be quite different.", "series": "Other records change the material, its ending, the modifier, its coverage, the kicked atoms or the angle.", "method": "Born–Oppenheimer molecular dynamics in plane-wave PAW DFT, with r²SCAN in VASP, a cutoff of 400 eV and no dipole correction. It has a shifted 2×2 mesh, Gaussian smearing of 0.2 eV, whose free energy it follows, and the PAW files O and W.", "search": "The kicked atoms are given one common velocity, and the rest start still, at 0 K. Velocity Verlet moves them on VASP's forces, with no thermostat and a time step that keeps each move under about 0.1 Å. As bonds stretch, the electrons are solved again from spin-polarised starts, and a lower state is taken. A trial near the threshold then goes back to about where that state became the lower. The energy that it still gains is added to the outward motion of the kicked atoms and their ligands. A trial ends once the leading atom has turned back, or has come clear, with whatever it carries, by 2.5 Å more than the covalent radii's sum and at least 4 Å, or by 0.8 Å less once it's over the whole slab and pulled by under 0.2 eV/Å. One that does neither in 1.6 ps or 700 steps, or that nears the slab's next image, counts as not leaving. One that is clear counts as leaving if it has energy to spare. That is its kinetic energy along the normal, less the binding that remains and the numerical drift of the total energy, of which a hot molecule, or one with atoms that weren't kicked, is charged only its rise's share. The binding comes from the slab and the fragment calculated apart, each neutral and as it stands. Kicks are tried until one that takes it off and one that doesn't lie within 6%. That assumes that a stronger kick never does less, which can fail where the atom runs into others or can take them with it. Where that seemed likely, a weaker kick was tried too.", "limits": "This is one site and one direction, and counts only the first flight. What leaves is taken to be neutral, and the electrons stay in their lowest state that was found. Their total spin is free to change, which a real flight may be too quick for, and would then cost more. There are no vibrations, which would spread the threshold, and no spin–orbit coupling, which would lower it for a heavy open-shell atom. It isn't the ion energy at which sputtering begins, since an ion passes on only part of its energy, and that has to be turned outwards.", "check_against_measurements": "Three thresholds in r²SCAN were checked against electron-beam damage. A threshold's largest part is the energy to free an atom, which was checked by 24 elements' cohesive energies, without zero-point or spin–orbit terms. In r²SCAN those are a mean of 0.36 eV (6%) off, and the differences between elements 0.51 eV (25%), of which 94% have the right sign. The three thresholds meet the marks that were set beforehand, but those differences miss theirs, of 20%, so a comparison between elemental solids is rough. W's own cohesive energy is 8.06 eV, 9.4% under the measured one (Kittel, 2005). Its bonds to other elements weren't checked.", "slab": "W₆₀O₂₄, over 85 Å². The slab was cut from the bulk crystal, with 5 atomic layers. The lowest 2 are held at the bulk's places. The modified layer is the lowest, in r²SCAN+rVV10 in our DFT code, of those that learned potentials proposed after 21,747 trial structures. A plasma leaves a layer that is less ordered, and often thicker. Its lattice is r²SCAN+rVV10's, from our DFT code. Its free atoms were relaxed in r²SCAN in VASP, to a largest force of 0.03 eV/Å.", "threshold_in_r²SCAN": {"eV": 17.1, "between_eV": [16.64, 17.56], "found": "as the middle of those two kicks, to within 2.7%", "the_W_leaves_just_above_it_as": "WO₃"}, "the_kicked_atoms": {"about": "In r²SCAN, before the kick. Bonds are judged by distance, up to 1.25 times the covalent radii's sum, but none is counted between a compound's cations, and only one for an H on a non-metal. Bader's charges scatter by about 0.1 e between like atoms.", "kicked_mass_Da": 199.8, "depth_of_the_W_under_the_highest_atom_Å": 1.18, "bonds_to_the_rest_Å": {"W–W": [3.37, 3.37, 3.49, 3.72, 3.73], "W–O": [1.83, 1.9, 1.97, 2.0]}, "bonds_within_the_group_Å": {"W–O": [1.69]}, "Bader_charges_e": {"the_kicked_W": 2.66, "the_whole_group": 1.98, "mean_of_the_atoms_that_hold_it": {"O": -0.99, "W": 1.77}}}, "frozen_removal_energy": {"about": "The energy to take the kicked atoms far away with every atom frozen, theirs and the slab's, as single points on the r²SCAN structure. The slab and the free atoms are each neutral, and each the lowest that a few starting spins led to. The other methods start from r²SCAN's electronic states, and only rVV10 has long-range dispersion. Nothing relaxes, so it's more than a desorption energy.", "eV": {"r²SCAN": 16.25, "r²SCAN+rVV10": 16.65, "PBEsol": 16.14, "RPBE": 13.93}, "the_methods": "agree that it costs energy", "spread_eV": 2.72, "spread_%_of_r²SCAN's": 16.7, "moments_in_r²SCAN_μB": {"free WO": 0, "the slab that is left": 2.08}, "note": "The slab that is left has 1.3 μB in PBEsol and 1.4 μB in RPBE."}, "trials_in_r²SCAN": [{"kick_eV": 16.64, "outcome": "the W turned back", "after_fs": 543, "steps_calculated": 226, "highest_rise_of_the_group's_centre_Å": 4.68, "gained_by_changes_of_spin_state_eV": 0.03, "drift_of_the_total_energy_%_of_the_kick": 1.0}, {"kick_eV": 17.56, "outcome": "WO₃ leaves", "after_fs": 268, "steps_calculated": 130, "highest_rise_of_the_group's_centre_Å": 5.27, "kinetic_energy_along_the_normal_eV": 0.99, "binding_that_remains_eV": 0.0, "spare_eV": 0.83, "gained_by_changes_of_spin_state_eV": 0.02, "drift_of_the_total_energy_%_of_the_kick": 2.1}, {"kick_eV": 19.58, "outcome": "WO₃ leaves", "after_fs": 217, "steps_calculated": 111, "highest_rise_of_the_group's_centre_Å": 5.44, "kinetic_energy_along_the_normal_eV": 3.64, "binding_that_remains_eV": 0.31, "spare_eV": 3.14, "gained_by_changes_of_spin_state_eV": 0.03, "drift_of_the_total_energy_%_of_the_kick": 1.8}, {"kick_eV": 23.04, "outcome": "WO₃ leaves", "after_fs": 191, "steps_calculated": 105, "highest_rise_of_the_group's_centre_Å": 5.83, "kinetic_energy_along_the_normal_eV": 7.28, "binding_that_remains_eV": 0.12, "spare_eV": 6.94, "drift_of_the_total_energy_%_of_the_kick": 1.5}], "the_slowest_flight_that_left": {"about": "In r²SCAN, after the kick of 17.56 eV. The rise, the kinetic energy and the pull are along the normal, for the centre of mass of the kicked atoms with any ligands that hung on them, less any that have broken away. Their moment is that within the PAW spheres, which hold only part of it.", "columns": ["fs", "rise_Å", "kinetic_energy_eV", "the_cell's_potential_energy_eV", "pull_back_eV_per_Å", "moment_μB"], "rows": [[13.71, 0.55, 15.05, 2.13, 6.98, 0.0], [27.95, 1.06, 11.39, 4.7, 7.03, 0.0], [43.96, 1.55, 8.74, 5.73, 2.83, 0.46], [60.44, 2.02, 8.0, 7.01, 1.32, 0.73], [79.67, 2.54, 7.37, 7.45, 0.8, 0.74], [98.06, 3.02, 6.24, 7.24, 4.07, 0.76], [119.8, 3.5, 4.29, 8.49, 4.67, 0.78], [149.67, 4.0, 1.93, 9.28, 3.19, 0.79], [191.44, 4.51, 1.31, 10.74, 1.85, 0.57], [240.26, 5.02, 1.05, 11.31, 1.45, 0.09]], "hardest_pull_eV_per_Å": 7.31, "at_a_rise_of_Å": 0.78, "as_WO₃_comes_clear": {"angle_from_the_normal_deg": 54, "kinetic_energy_of_its_sideways_motion_eV": 1.89, "kinetic_energy_of_its_rotation_and_vibration_eV": 1.82, "kinetic_energy_of_the_slab_eV": 2.57, "largest_move_of_an_atom_of_the_slab_Å": 1.07}}, "tests_of_the_method": {"The frozen removal energy in r²SCAN on a shifted 4×4 mesh": {"eV": 16.34, "difference_eV": 0.09, "difference_%": 0.6}}, "structure": {"about": "In Å, with atoms counted from 0.", "cell": [[10.485, 0.0, 0.0], [-3.813, 8.088, 0.0], [0.0, 0.0, 26.6]], "symbols": ["W", "W", "W", "W", "W", "W", "W", "W", "W", "W", "W", "W", "W", "W", "W", "W", "W", "W", "W", "W", "W", "W", "W", "W", "W", "W", "W", "W", "W", "W", "W", "W", "W", "W", "W", "W", "W", "W", "W", "W", "W", "W", "O", "O", "W", "W", "W", "W", "W", "W", "W", "W", "W", "W", "W", "W", "W", "W", "W", "W", "W", "W", "O", "O", "O", "O", "O", "O", "O", "O", "O", "O", "O", "O", "O", "O", "O", "O", "O", "O", "O", "O", "O", "O"], "positions": [[-0.477, 4.718, 2.0], [0.0, 7.414, 2.0], [1.43, 0.674, 2.0], [1.906, 3.37, 2.0], [2.383, 6.066, 2.0], [4.289, 2.022, 2.0], [4.766, 4.718, 2.0], [5.242, 7.414, 2.0], [6.672, 0.674, 2.0], [7.149, 3.37, 2.0], [-2.86, 6.066, 2.0], [-0.953, 2.022, 2.0], [0.953, 5.392, 4.235], [5.242, 0.0, 4.235], [2.86, 1.348, 4.235], [3.336, 4.044, 4.235], [3.813, 6.74, 4.235], [5.719, 2.696, 4.235], [6.196, 5.392, 4.235], [0.0, 0.0, 4.235], [8.102, 1.348, 4.235], [-1.906, 4.044, 4.235], [-1.43, 6.74, 4.235], [0.477, 2.696, 4.235], [2.388, 6.06, 6.463], [6.661, 0.689, 6.484], [5.23, 7.443, 6.471], [-2.872, 6.094, 6.473], [1.426, 0.692, 6.484], [0.003, 7.404, 6.463], [3.748, 6.826, 8.768], [8.053, 1.436, 8.695], [-0.037, 0.092, 8.696], [-1.456, 6.842, 8.77], [2.88, 1.352, 8.658], [5.225, -0.015, 8.66], [5.164, 7.664, 10.936], [-1.097, 2.241, 10.936], [1.234, 0.902, 10.904], [-0.627, 7.641, 13.467], [4.513, 2.649, 13.467], [6.621, 0.97, 10.903], [2.617, 2.512, 14.078], [2.784, 5.419, 10.014], [4.295, 2.016, 6.463], [8.568, -3.355, 6.484], [7.137, 3.399, 6.471], [-0.966, 2.05, 6.473], [3.332, -3.352, 6.484], [1.909, 3.36, 6.463], [5.654, 2.782, 8.768], [9.959, -2.607, 8.695], [1.869, -3.952, 8.696], [0.45, 2.799, 8.77], [4.786, -2.692, 8.658], [7.131, -4.059, 8.66], [7.071, 3.62, 10.936], [0.809, -1.803, 10.936], [3.141, -3.142, 10.904], [1.28, 3.597, 13.467], [6.42, -1.395, 13.467], [8.528, -3.074, 10.903], [5.962, -5.434, 10.01], [0.193, -0.346, 12.135], [6.045, 2.397, 12.26], [5.714, -0.353, 12.04], [0.927, 4.806, 12.042], [7.621, -4.397, 12.04], [4.056, -1.39, 10.01], [4.69, 1.375, 10.014], [-1.713, 3.698, 12.135], [6.341, 5.023, 12.136], [2.833, 0.762, 12.042], [5.205, 3.645, 14.645], [0.071, 3.699, 14.646], [4.139, 6.441, 12.26], [2.595, 4.971, 14.077], [0.71, 6.556, 14.078], [7.112, -0.399, 14.645], [8.248, 0.979, 12.136], [-1.406, 6.299, 12.26], [0.688, 9.015, 14.077], [0.5, 2.255, 12.26], [-1.836, 7.743, 14.646]], "held_atoms": [0, 1, 2, 3, 4, 5, 6, 7, 8, 9, 10, 11, 12, 13, 14, 15, 16, 17, 18, 19, 20, 21, 22, 23], "kicked_atoms": [39, 83], "direction_of_the_kick": [0, 0, 1], "moves_of_over_0.2_Å_by_the_end_of_the_trial_at_17.56_eV": {"W 38": [0.29, -0.14, 0.52], "W 39": [1.22, 1.62, 5.42], "W 40": [-0.39, -0.32, 0.4], "W 41": [-0.17, -0.05, 0.25], "O 42": [-0.42, -0.08, 0.39], "W 59": [-0.26, 0.06, 0.16], "W 61": [-0.01, -0.21, 0.27], "O 64": [-0.51, -0.7, 0.62], "O 65": [0.0, -0.44, 0.04], "O 67": [0.08, -0.02, 0.65], "O 71": [0.06, -0.18, 0.08], "O 72": [0.27, 0.29, 0.36], "O 73": [-0.31, -0.66, 0.6], "O 74": [-0.37, -0.05, 0.03], "O 75": [0.23, -0.06, 0.42], "O 76": [-0.56, 0.14, 0.14], "O 77": [-0.64, 4.3, 5.17], "O 78": [-0.55, 0.12, 0.14], "O 79": [-0.12, -0.12, 0.16], "O 80": [0.0, -0.11, -0.2], "O 81": [-1.01, -0.25, 3.41], "O 83": [4.04, 1.78, 3.59]}}, "run_times": ["r²SCAN relaxation in VASP (84 atoms): 1,869 s on 32 vCPUs (Intel Xeon).", "single point in VASP (r²SCAN), 7 runs (80 to 84 atoms): 336 to 2,175 s each on 32 vCPUs (AMD EPYC, Intel Xeon).", "single points of a free atom or molecule in VASP, in several spin states (r²SCAN), 4 runs (2 to 4 atoms): 106 to 331 s each on 16 vCPUs (AMD EPYC, Intel Xeon).", "a leg of a r²SCAN trajectory in VASP, 26 runs (84 atoms): 1,160 to 9,805 s each on 32 vCPUs (AMD EPYC, Intel Xeon).", "single points in VASP (r²SCAN, r²SCAN+rVV10, PBEsol, RPBE), 2 runs (82 to 84 atoms): 574 to 1,099 s each on 32 vCPUs (AMD EPYC, Intel Xeon).", "single points of a free atom or molecule in VASP, in several spin states (r²SCAN, r²SCAN+rVV10, PBEsol, RPBE) (2 atoms): 321 s on 16 vCPUs (AMD EPYC).", "r²SCAN single point in VASP, with Bader's charges by critic2 (84 atoms): 365 s on 32 vCPUs (AMD EPYC)."]}